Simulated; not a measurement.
{"material": "amorphous HfAl₂O₅", "nominal_atomic_percent": {"Al": 25.0, "Hf": 12.5, "O": 62.5}, "how_its_cells_were_made": "The learned potential PET-MAD-S 1.6 cooled 6 melts of about 96 atoms (starting temperature 4200 to 4500 K) at 92 to 98 K/ps, with its pressure corrected to DFT's, to 45% of their starting temperature, and then to 300 K in a few ps. VASP, in r²SCAN+rVV10 without spin, then relaxed each glass's atoms and volume at 0 K. Springs kept the hot anions from pairing. So fast a quench leaves more disorder than a real glass has, and the composition may really crystallise or unmix.", "cell": "Number 3 of 6. One cell's values scatter about the glass's.", "atoms_in_the_cell": {"Al": 24, "Hf": 12, "O": 60}, "structure": {"method": "A learned potential's quench, last relaxed in r²SCAN+rVV10 by our DFT code.", "cubic_cell_side_angstrom": 10.306, "positions_angstrom": {"Al": [[8.05, 5.66, 2.32], [7.85, 8.5, 10.22], [7.68, 8.63, 3.05], [3.67, 5.25, 5.7], [8.56, 3.61, 10.01], [9.25, 0.7, 4.46], [5.45, 7.74, 0.99], [0.29, 7.69, 9.74], [4.92, 2.49, 2.08], [6.35, 10.11, 5.6], [2.48, 0.54, 3.32], [9.3, 6.12, 7.76], [1.31, 4.29, 6.67], [1.5, 6.74, 3.69], [4.17, 5.49, 2.4], [5.9, 3.72, 8.06], [0.03, 1.9, 1.84], [9.02, 0.88, 9.35], [3.93, 0.03, 7.0], [9.33, 6.18, 4.76], [5.79, 5.1, 0.13], [7.3, 1.81, 3.21], [0.1, 9.18, 2.16], [3.01, 9.58, 9.89]], "Hf": [[9.06, 8.8, 7.0], [1.01, 0.95, 6.73], [5.66, 0.49, 10.24], [6.24, 4.54, 4.99], [5.59, 7.41, 7.67], [1.96, 7.63, 6.6], [2.84, 6.11, 9.39], [3.69, 2.41, 5.18], [0.77, 4.91, 1.64], [4.57, 8.08, 4.35], [9.01, 3.23, 7.0], [3.2, 2.24, 9.2]], "O": [[0.53, 7.25, 5.2], [7.62, 10.23, 9.75], [9.18, 4.64, 8.67], [7.93, 4.99, 4.06], [5.0, 0.94, 5.82], [6.05, 2.93, 3.75], [3.42, 9.45, 3.74], [4.18, 1.73, 0.61], [9.08, 1.97, 3.08], [6.83, 6.14, 1.13], [0.8, 2.88, 7.59], [10.01, 4.99, 6.29], [8.76, 7.51, 8.97], [7.23, 9.37, 6.97], [0.89, 6.03, 10.21], [9.75, 1.94, 5.7], [7.49, 0.87, 4.73], [6.39, 1.41, 1.75], [4.84, 8.88, 6.3], [8.53, 7.13, 3.23], [2.0, 0.72, 9.66], [9.43, 2.03, 0.33], [2.35, 3.98, 5.32], [2.99, 1.66, 7.14], [4.69, 3.84, 6.43], [6.83, 3.83, 9.8], [0.17, 5.49, 3.48], [2.27, 9.56, 6.83], [6.44, 8.9, 4.26], [3.67, 1.88, 3.2], [5.45, 5.44, 8.57], [6.2, 7.98, 9.52], [2.4, 5.58, 7.23], [1.01, 0.44, 2.27], [5.22, 2.2, 8.66], [4.42, 9.3, 0.73], [1.21, 8.01, 2.6], [2.96, 6.83, 4.93], [10.01, 9.82, 5.62], [1.95, 1.2, 4.89], [9.98, 10.26, 8.19], [0.42, 7.34, 7.84], [4.97, 7.09, 2.69], [4.42, 4.79, 4.07], [1.26, 3.09, 1.72], [9.66, 8.72, 0.59], [7.15, 3.92, 6.72], [9.02, 4.58, 1.26], [2.45, 5.71, 2.46], [3.68, 7.45, 8.01], [8.33, 2.2, 8.47], [4.3, 10.14, 8.72], [9.05, 9.72, 3.15], [8.43, 6.89, 6.35], [4.32, 6.34, 0.43], [4.96, 4.18, 1.51], [2.84, 4.14, 9.57], [5.36, 6.32, 5.84], [6.94, 8.72, 1.47], [2.0, 8.18, 9.79]]}}, "density": {"method": "The volume that VASP's r²SCAN+rVV10 gave after the learned potential's quench.", "known_error": "It was 4% from the measured density (root mean square) in 45 oxide glasses and dense films.", "g_per_cm3": 5.69}, "thermal_conductivity": {"method": "Calculated by the harmonic theory of Allen and Feldman, in r²SCAN+rVV10 without spin, by our plane-wave PAW DFT code. That relaxed the cell's atoms again at its volume, to 0.003 eV/Å, and found its force constants by perturbation theory, at 500 eV and Γ. They were interpolated to 4×4×4 wavevectors, with the long-ranged forces of the Born charges. A mode's diffusivity sums its couplings to the others by the heat flux, and we gave that sum's delta function a Gaussian's standard deviation of 1.4 meV, which is four spacings of the lower half of the modes. The modes have Bose–Einstein statistics, and the structure is frozen at every temperature. Anharmonicity, the long free paths of sound waves, any electrons' heat and a film's interfaces are left out.", "known_error": "It usually reads low, and it failed its check on films. For about 55 bulk oxide glasses at room temperature, it gave a median 0.8 of the measured value, and 0.65 to 1.1 for eight in ten. About a quarter of those were measured as diffusivities, which we multiplied by our own heat capacities. For 19 oxide and nitride films the median was 0.8 too, but that range was 0.5 to 1.6, and it predicted the changes between one laboratory's films no better than assuming none. In–Zn and In–Ga–Zn oxides read 0.45 to 0.75, and no oxide of Hf or Zr could be checked. Other temperatures are nearly unchecked, and the cold values can be much lower still, as Si₃N₄'s was at 100 K.", "at_300_k_w_per_m_k": 0.975, "along_x_y_and_z_at_300_k_w_per_m_k": [1.0, 0.981, 0.942], "by_temperature_w_per_m_k": {"100 K": 0.394, "150 K": 0.595, "200 K": 0.758, "250 K": 0.882, "300 K": 0.975, "400 K": 1.1, "500 K": 1.17, "600 K": 1.21}}, "dielectric_response": {"method": "Perturbation theory in r²SCAN+rVV10 by our DFT code, on a shifted 2×2×2 mesh, with the ions' part from the harmonic modes at Γ. One soft mode can dominate that part in a cell.", "known_error": "These weren't themselves checked against measurements. In 356 oxide cells both constants were a median 2% above those of a method in VASP, whose static constant erred by about 25% against measured oxides. That one was 1.6 to 1.8 times too high for five of nine films with much La or Zr, and only 0.4 to 0.6 of the four highest measured constants, those of Nb₂O₅, SrTa₂O₆, LaLuO₃ and a bismuth borate.", "electronic_dielectric_constant": 3.37, "static_dielectric_constant": 14.7, "mean_born_charges_e": {"Al": 2.91, "Hf": 4.57, "O": -2.08}}, "run_times": ["r²SCAN+rVV10 relaxation, perturbation theory with a field and Allen–Feldman sums in our DFT code (96 atoms): 623 s on 16 vCPUs (AMD EPYC)."]}